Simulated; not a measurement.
{"formula": "KBa2AcO4", "space_group": "P2/m", "property": "relaxed structure and formation energy", "method": {"name": "r²SCAN", "program": "dft", "known_error": "On oxides and halides in our tests, it missed measured formation enthalpies by 0.07 eV per atom and volumes by 1% on average."}, "notes": ["A learned potential took the relaxation's first steps, and DFT finished it. No distortion of lower symmetry was looked for, except any that an order of spins or orbitals brings, so the crystal may be unstable against one.", "The values with spin–orbit coupling rest on a further run, with no atom moved. All the others leave it out.", "The hull is built from a list of measured and predicted phases of these elements, in the same method. Most of those were relaxed by a learned potential and then loosely by DFT, which in a few left the potential's cell as it was.", "A label such as Ba1 counts that element's sites, in the structure's order.", "The formation energy is relative to bcc K, bcc Ba, fcc Ac and O₂ molecules.", "Our list of phases has no other structure of this formula, so none was compared.", "Actinium has no stable isotope, so this crystal is radioactive.", "The gap in r²SCAN is typically 20 to 30% too narrow, by our tests."], "values": {"formation_energy_eV_per_atom": -2.706, "energy_above_hull_meV_per_atom": 61, "cohesive_energy_eV_per_atom": 5.18, "band_gap_eV": 2.24, "gap_is_direct": true, "least_direct_gap_eV": 2.24, "density_g_per_cm3": 6.18, "volume_Å3_per_atom": 20.3, "magnetic_order": "none", "formation_energy_with_spin_orbit_eV_per_atom": -2.706, "band_gap_with_spin_orbit_eV": 2.17, "least_direct_gap_with_spin_orbit_eV": 2.17, "dimensions_of_bonding": 3, "is_polar": false, "nearest_neighbours_Å": {"Ac–O": 2.53, "Ba–O": 2.67, "K–O": 2.72}, "neighbours": {"K": "6 O (2 at 2.72 and 4 at 2.84 Å) [KO₆ octahedron, angles 85 to 95°]", "Ba1": "6 O at 2.85 Å [BaO₆ octahedron, angles 86 to 94°]", "Ba2": "6 O at 2.67 Å [BaO₆ octahedron, angles 84 to 96°]", "Ac": "6 O (2 at 2.53 and 4 at 2.65 Å) [AcO₆ octahedron, angles 85 to 95°]", "O1": "2 Ac at 2.65 Å, 3 Ba (1 at 2.67 and 2 at 2.85 Å) and 1 K at 2.72 Å", "O2": "1 Ac at 2.53 Å, 3 Ba (2 at 2.67 and 1 at 2.85 Å) and 2 K at 2.84 Å"}, "shortest_distances_of_other_pairs_Å": {"K–Ac": 3.84, "Ba–Ba": 3.84, "K–Ba": 3.85, "Ba–Ac": 3.85, "K–K": 3.89, "Ac–Ac": 3.89}, "lowest_mixture_of_other_formulas": [{"formula": "BaO", "space_group": "Fm-3m", "share_of_atoms": 0.5, "formation_energy_eV_per_atom": -2.759, "structure_is_from": "the Materials Project"}, {"formula": "KAcO2", "space_group": "R-3m", "share_of_atoms": 0.5, "formation_energy_eV_per_atom": -2.775, "structure_is_by_analogy": true}], "energy_above_that_mixture_meV_per_atom": 61}, "structure": {"cell": {"a": 6.609, "b": 3.892, "c": 6.652, "beta": 108.37}, "sites": [["K", "1a", 0, 0, 0], ["Ba", "1f", 0, 0.5, 0.5], ["Ba", "1g", 0.5, 0, 0.5], ["Ac", "1e", 0.5, 0.5, 0], ["O", "2m", 0.2717, 0, 0.7665], ["O", "2n", 0.2805, 0.5, 0.2501]], "relaxed_in": "r²SCAN", "before_relaxation": {"source": "a calculated one from the Alexandria database", "space_group": "P2/m", "cell": {"a": 6.686, "b": 3.934, "c": 6.698, "beta": 108.19}, "sites": [["K", "1a", 0, 0, 0], ["Ba", "1f", 0, 0.5, 0.5], ["Ba", "1g", 0.5, 0, 0.5], ["Ac", "1e", 0.5, 0.5, 0], ["O", "2m", 0.2719, 0, 0.7667], ["O", "2n", 0.2831, 0.5, 0.2468]]}}, "notes_on_the_results": {"notes": ["Through its 6 O, Ba1 shares edges with 6 Ba and 2 Ac, and corners with 6 Ac. Through its 6 O, Ba2 shares edges with 6 Ba and 4 Ac. Through its 6 O, Ac shares edges with 6 Ba and 2 Ac, and corners with 6 Ba. That count leaves out K.", "No moments survive from a start with parallel spins.", "The band gap is direct, at Γ."]}, "run_times": {"relaxation_and_ground_state": ["The learned potential PET-MAD, first guess at the structure, which DFT may not use (8 atoms): 13 s on 4 vCPUs (AMD EPYC).", "r²SCAN single point, 3 runs (8 atoms): from 6 s (36 k-points) to 22 s (240 k-points) on 4 vCPUs (Intel Xeon), summing to 46 s.", "r²SCAN relaxation (8 atoms, 54 k-points, 7 steps): 46 s on 4 vCPUs (Intel Xeon).", "r²SCAN single point with band energies, 2 runs (8 atoms, 54 k-points): 9 s (bands at 11 k-points) and 23 s (bands at 121 k-points) on 4 vCPUs (Intel Xeon).", "r²SCAN+SOC single point with band energies (8 atoms, 36 k-points, bands at 11 k-points): 41 s on 4 vCPUs (Intel Xeon).", "Together these used 12 vCPU-minutes."]}}